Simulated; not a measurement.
{"formula": "CaGe(PO4)2", "space_group": "C2/c", "property": "infrared spectrum", "method": {"name": "r²SCAN, from the harmonic vibrations at Γ and the Born charges", "program": "dft", "known_error": "In our tests of r²SCAN on 200 measured infrared and Raman lines of 41 crystals, half of the frequencies were within 1.6% and nine in ten within 7%, soft ones worst, but no intensity was compared with a measurement."}, "notes": ["By symmetry, the optical modes are 16Ag + 17Bg, seen in Raman spectra alone; and 18Au + 18Bu, seen in infrared spectra alone.", "The lines are at their harmonic, transverse frequencies. Stability away from Γ wasn't calculated. Intensities are areas, averaged over directions and for a mole of the formula as it's written. A relative one has the largest as 100, and is null where symmetry forbids the line. Brackets give the direction of the field that is absorbed. Only the main shares of the kinetic energy are given. A line with no motion named may still stretch bonds.", "The remaining notes are on the crystal's structure and ground state.", "The gap in r²SCAN is typically 20 to 30% too narrow, by our tests."], "values": {"infrared_active_lines": 36, "strongest_line_cm-1": 944, "its_intensity_km_per_mol": 2132, "total_intensity_km_per_mol": 9003, "highest_polar_longitudinal_frequency_cm-1": 1238, "lines": [{"frequency_cm-1": 99, "symmetry": "Ag", "relative_intensity": null, "raman_active": true, "kinetic_energy": "Ca 53%, O 43%"}, {"frequency_cm-1": 125, "symmetry": "Bu (⊥ b)", "relative_intensity": 0, "raman_active": false, "kinetic_energy": "Ge 48%, O 36%, P 16%"}, {"frequency_cm-1": 132, "symmetry": "Bg", "relative_intensity": null, "raman_active": true, "kinetic_energy": "O 76%, P 21%", "motion": "shifts PO₄ groups"}, {"frequency_cm-1": 140, "symmetry": "Bu (⊥ b)", "relative_intensity": 4, "raman_active": false, "kinetic_energy": "Ca 82%"}, {"frequency_cm-1": 143, "symmetry": "Au (∥ b)", "relative_intensity": 2, "raman_active": false, "kinetic_energy": "Ca 44%, O 29%, Ge 18%"}, {"frequency_cm-1": 151, "symmetry": "Au (∥ b)", "relative_intensity": 3, "raman_active": false, "kinetic_energy": "O 49%, Ca 26%, Ge 20%"}, {"frequency_cm-1": 159, "symmetry": "Bg", "relative_intensity": null, "raman_active": true, "kinetic_energy": "O 75%, Ca 19%", "motion": "turns PO₄ groups"}, {"frequency_cm-1": 177, "symmetry": "Au (∥ b)", "relative_intensity": 1, "raman_active": false, "kinetic_energy": "O 68%, Ge 18%", "motion": "turns PO₄ groups"}, {"frequency_cm-1": 178, "symmetry": "Ag", "relative_intensity": null, "raman_active": true, "kinetic_energy": "O 62%, Ca 28%"}, {"frequency_cm-1": 191, "symmetry": "Bg", "relative_intensity": null, "raman_active": true, "kinetic_energy": "Ca 78%, O 21%"}, {"frequency_cm-1": 196, "symmetry": "Bu (⊥ b)", "relative_intensity": 0, "raman_active": false, "kinetic_energy": "O 94%", "motion": "turns PO₄ groups"}, {"frequency_cm-1": 197, "symmetry": "Ag", "relative_intensity": null, "raman_active": true, "kinetic_energy": "O 65%, P 18%, Ca 17%"}, {"frequency_cm-1": 213, "symmetry": "Bu (⊥ b)", "relative_intensity": 15, "raman_active": false, "kinetic_energy": "O 48%, Ca 37%"}, {"frequency_cm-1": 214, "symmetry": "Bg", "relative_intensity": null, "raman_active": true, "kinetic_energy": "Ca 83%"}, {"frequency_cm-1": 219, "symmetry": "Au (∥ b)", "relative_intensity": 0, "raman_active": false, "kinetic_energy": "O 59%, P 26%"}, {"frequency_cm-1": 219, "symmetry": "Ag", "relative_intensity": null, "raman_active": true, "kinetic_energy": "O 78%, P 21%", "motion": "shifts PO₄ groups"}, {"frequency_cm-1": 243, "symmetry": "Bg", "relative_intensity": null, "raman_active": true, "kinetic_energy": "O 67%, P 25%", "motion": "shifts PO₄ groups"}, {"frequency_cm-1": 249, "symmetry": "Au (∥ b)", "relative_intensity": 0, "raman_active": false, "kinetic_energy": "Ge 62%, O 34%"}, {"frequency_cm-1": 254, "symmetry": "Bu (⊥ b)", "relative_intensity": 13, "raman_active": false, "kinetic_energy": "O 47%, Ca 42%"}, {"frequency_cm-1": 261, "symmetry": "Au (∥ b)", "relative_intensity": 5, "raman_active": false, "kinetic_energy": "O 89%", "motion": "turns PO₄ groups"}, {"frequency_cm-1": 269, "symmetry": "Ag", "relative_intensity": null, "raman_active": true, "kinetic_energy": "O 78%, P 22%", "motion": "shifts PO₄ groups"}, {"frequency_cm-1": 286, "symmetry": "Bg", "relative_intensity": null, "raman_active": true, "kinetic_energy": "O 79%, P 18%"}, {"frequency_cm-1": 292, "symmetry": "Ag", "relative_intensity": null, "raman_active": true, "kinetic_energy": "O 99%", "motion": "turns PO₄ groups"}, {"frequency_cm-1": 294, "symmetry": "Bu (⊥ b)", "relative_intensity": 1, "raman_active": false, "kinetic_energy": "O 55%, Ge 41%"}, {"frequency_cm-1": 303, "symmetry": "Au (∥ b)", "relative_intensity": 36, "raman_active": false, "kinetic_energy": "O 54%, Ge 42%"}, {"frequency_cm-1": 318, "symmetry": "Bu (⊥ b)", "relative_intensity": 14, "raman_active": false, "kinetic_energy": "Ge 55%, O 32%"}, {"frequency_cm-1": 318, "symmetry": "Au (∥ b)", "relative_intensity": 0, "raman_active": false, "kinetic_energy": "Ge 44%, O 43%"}, {"frequency_cm-1": 321, "symmetry": "Bg", "relative_intensity": null, "raman_active": true, "kinetic_energy": "O 88%", "motion": "turns PO₄ groups"}, {"frequency_cm-1": 335, "symmetry": "Bu (⊥ b)", "relative_intensity": 2, "raman_active": false, "kinetic_energy": "O 81%", "motion": "turns PO₄ groups"}, {"frequency_cm-1": 341, "symmetry": "Bg", "relative_intensity": null, "raman_active": true, "kinetic_energy": "O 85%"}, {"frequency_cm-1": 385, "symmetry": "Au (∥ b)", "relative_intensity": 0, "raman_active": false, "kinetic_energy": "O 76%"}, {"frequency_cm-1": 402, "symmetry": "Ag", "relative_intensity": null, "raman_active": true, "kinetic_energy": "O 81%, P 19%"}, {"frequency_cm-1": 428, "symmetry": "Bu (⊥ b)", "relative_intensity": 2, "raman_active": false, "kinetic_energy": "O 66%, Ge 28%", "motion": "bends PO₄ groups"}, {"frequency_cm-1": 436, "symmetry": "Ag", "relative_intensity": null, "raman_active": true, "kinetic_energy": "O 95%", "motion": "bends PO₄ groups"}, {"frequency_cm-1": 440, "symmetry": "Bg", "relative_intensity": null, "raman_active": true, "kinetic_energy": "O 92%", "motion": "bends PO₄ groups"}, {"frequency_cm-1": 454, "symmetry": "Bu (⊥ b)", "relative_intensity": 13, "raman_active": false, "kinetic_energy": "O 70%, Ge 24%"}, {"frequency_cm-1": 465, "symmetry": "Au (∥ b)", "relative_intensity": 0, "raman_active": false, "kinetic_energy": "O 89%", "motion": "bends PO₄ groups"}, {"frequency_cm-1": 468, "symmetry": "Ag", "relative_intensity": null, "raman_active": true, "kinetic_energy": "O 97%", "motion": "bends PO₄ groups"}, {"frequency_cm-1": 502, "symmetry": "Bg", "relative_intensity": null, "raman_active": true, "kinetic_energy": "O 99%", "motion": "bends PO₄ groups"}, {"frequency_cm-1": 508, "symmetry": "Au (∥ b)", "relative_intensity": 2, "raman_active": false, "kinetic_energy": "O 81%", "motion": "bends PO₄ groups"}, {"frequency_cm-1": 518, "symmetry": "Bu (⊥ b)", "relative_intensity": 5, "raman_active": false, "kinetic_energy": "O 92%", "motion": "bends PO₄ groups"}, {"frequency_cm-1": 546, "symmetry": "Ag", "relative_intensity": null, "raman_active": true, "kinetic_energy": "O 70%, P 30%", "motion": "bends PO₄ groups"}, {"frequency_cm-1": 548, "symmetry": "Bu (⊥ b)", "relative_intensity": 12, "raman_active": false, "kinetic_energy": "O 76%, P 24%", "motion": "bends PO₄ groups"}, {"frequency_cm-1": 549, "symmetry": "Au (∥ b)", "relative_intensity": 0, "raman_active": false, "kinetic_energy": "O 77%", "motion": "bends PO₄ groups"}, {"frequency_cm-1": 565, "symmetry": "Bg", "relative_intensity": null, "raman_active": true, "kinetic_energy": "O 71%, P 28%", "motion": "bends PO₄ groups"}, {"frequency_cm-1": 570, "symmetry": "Ag", "relative_intensity": null, "raman_active": true, "kinetic_energy": "O 71%, P 29%", "motion": "bends PO₄ groups"}, {"frequency_cm-1": 581, "symmetry": "Au (∥ b)", "relative_intensity": 1, "raman_active": false, "kinetic_energy": "O 64%, P 29%", "motion": "bends PO₄ groups"}, {"frequency_cm-1": 582, "symmetry": "Bg", "relative_intensity": null, "raman_active": true, "kinetic_energy": "O 78%, P 21%", "motion": "bends PO₄ groups"}, {"frequency_cm-1": 584, "symmetry": "Bu (⊥ b)", "relative_intensity": 0, "raman_active": false, "kinetic_energy": "O 65%, P 27%", "motion": "bends PO₄ groups"}, {"frequency_cm-1": 651, "symmetry": "Bg", "relative_intensity": null, "raman_active": true, "kinetic_energy": "O 68%, P 31%", "motion": "bends PO₄ groups"}, {"frequency_cm-1": 672, "symmetry": "Bu (⊥ b)", "relative_intensity": 18, "raman_active": false, "kinetic_energy": "O 63%, P 29%", "motion": "bends PO₄ groups"}, {"frequency_cm-1": 675, "symmetry": "Ag", "relative_intensity": null, "raman_active": true, "kinetic_energy": "O 82%, P 18%", "motion": "bends PO₄ groups"}, {"frequency_cm-1": 706, "symmetry": "Au (∥ b)", "relative_intensity": 0, "raman_active": false, "kinetic_energy": "O 67%, P 20%", "motion": "bends PO₄ groups"}, {"frequency_cm-1": 918, "symmetry": "Bg", "relative_intensity": null, "raman_active": true, "kinetic_energy": "O 62%, P 38%", "motion": "stretches P–O antisymmetrically"}, {"frequency_cm-1": 924, "symmetry": "Ag", "relative_intensity": null, "raman_active": true, "kinetic_energy": "O 60%, P 40%", "motion": "stretches P–O antisymmetrically"}, {"frequency_cm-1": 944, "symmetry": "Au (∥ b)", "relative_intensity": 100, "raman_active": false, "kinetic_energy": "O 60%, P 39%", "motion": "stretches P–O antisymmetrically"}, {"frequency_cm-1": 950, "symmetry": "Bu (⊥ b)", "relative_intensity": 0, "raman_active": false, "kinetic_energy": "O 60%, P 40%", "motion": "stretches P–O antisymmetrically"}, {"frequency_cm-1": 963, "symmetry": "Ag", "relative_intensity": null, "raman_active": true, "kinetic_energy": "O 74%, P 26%", "motion": "stretches P–O"}, {"frequency_cm-1": 971, "symmetry": "Bu (⊥ b)", "relative_intensity": 34, "raman_active": false, "kinetic_energy": "O 84%, P 15%", "motion": "stretches P–O"}, {"frequency_cm-1": 988, "symmetry": "Bg", "relative_intensity": null, "raman_active": true, "kinetic_energy": "O 97%", "motion": "stretches P–O symmetrically"}, {"frequency_cm-1": 998, "symmetry": "Au (∥ b)", "relative_intensity": 0, "raman_active": false, "kinetic_energy": "O 90%", "motion": "stretches P–O"}, {"frequency_cm-1": 1055, "symmetry": "Ag", "relative_intensity": null, "raman_active": true, "kinetic_energy": "O 90%", "motion": "stretches P–O"}, {"frequency_cm-1": 1079, "symmetry": "Au (∥ b)", "relative_intensity": 1, "raman_active": false, "kinetic_energy": "O 71%, P 29%", "motion": "stretches P–O antisymmetrically"}, {"frequency_cm-1": 1081, "symmetry": "Bu (⊥ b)", "relative_intensity": 59, "raman_active": false, "kinetic_energy": "O 80%, P 19%", "motion": "stretches P–O"}, {"frequency_cm-1": 1143, "symmetry": "Bu (⊥ b)", "relative_intensity": 71, "raman_active": false, "kinetic_energy": "O 60%, P 40%", "motion": "stretches P–O antisymmetrically"}, {"frequency_cm-1": 1159, "symmetry": "Au (∥ b)", "relative_intensity": 2, "raman_active": false, "kinetic_energy": "O 57%, P 43%", "motion": "stretches P–O antisymmetrically"}, {"frequency_cm-1": 1168, "symmetry": "Bg", "relative_intensity": null, "raman_active": true, "kinetic_energy": "O 65%, P 35%", "motion": "stretches P–O antisymmetrically"}, {"frequency_cm-1": 1178, "symmetry": "Bg", "relative_intensity": null, "raman_active": true, "kinetic_energy": "O 63%, P 37%", "motion": "stretches P–O antisymmetrically"}, {"frequency_cm-1": 1217, "symmetry": "Ag", "relative_intensity": null, "raman_active": true, "kinetic_energy": "O 57%, P 43%", "motion": "stretches P–O antisymmetrically"}]}, "structure": {"cell": {"a": 15.698, "b": 5.082, "c": 7.781, "beta": 116.88}, "sites": [["Ca", "4e", 0, 0.6701, 0.25], ["Ge", "4c", 0.25, 0.25, 0], ["P", "8f", 0.1423, 0.2364, 0.256], ["O", "8f", 0.0444, 0.2777, 0.0925], ["O", "8f", 0.1432, 0.0296, 0.8577], ["O", "8f", 0.1611, 0.4659, 0.4027], ["O", "8f", 0.2258, 0.2289, 0.2067]], "relaxed_in": "r²SCAN", "starting_structure": "a measured one from the Crystallography Open Database"}, "ground_state": {"method": "r²SCAN", "program": "dft", "energy_above_hull_meV_per_atom": 0, "magnetic_order": "none"}, "notes_on_the_results": {"notes": ["The Born charges, as means over directions and each element's atoms, are 2.52 for Ca, 4.24 for Ge, 3.62 for P and −1.75 for O."]}, "run_times": {"this_property": ["r²SCAN DFPT Γ-point phonons, permittivity and Born charges with their ground state (24 atoms, 36 k-points, 36-point k-mesh for the density and further k-points of its own for the field's response): 52 s on 16 vCPUs (AMD EPYC)."]}}